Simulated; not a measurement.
{"formula": "Fe5GaGe2", "space_group": "I4/mmm", "property": "magnetic ground state among collinear orders", "method": {"name": "r²SCAN", "program": "dft", "known_error": "On metals of V to Ni other than oxides and halides in our tests, it told rightly whether a magnet has a net moment or is an antiferromagnet in 82 of 96, made strong magnets' net moments 14% too large on average, and gave moments to 13 of 22 that have no magnetic order. Its competing phases and elements may have used any of our builds. Put on one zero, their energies agreed within 0.13 meV per atom in nine of ten, but about one magnetic run in fifty ended in another state."}, "notes": ["The moments are spins alone, and a site's is that within a sphere whose radius is about 0.4 of its atom's shortest bond.", "A label such as Fe1 counts that element's sites, in the structure's order.", "Moments that are too large can reverse the polarisation's sign, as they do in iron.", "r²SCAN puts the magnetic metals Cr, Fe and Co too low in energy beside many of their compounds, so one that has been made can seem unstable, most of all where that element is among its competing phases.", "In our tests r²SCAN made most magnetic metals' net moments too large, a few by over half. A weak moment can be several times too large, and even a large one may not be real."], "caution": "Some of these results are doubtful; see the notes after them.", "values": {"magnetic_order": "ferromagnetic", "kind_of_order_is_decided_in_this_method": true, "net_moment_μB_per_formula_unit": 13.45, "magnetisation_T": 1.52, "site_moments_μB": {"Fe1": 2.78, "Fe2": 2.8, "Ga": -0.06, "Ge": -0.06}, "spin_polarisation_at_fermi_level_percent": -40, "list_of_orders": [{"order": "parallel spins", "energy_meV_per_magnetic_atom": 0}, {"order": "spins opposed in none of the Fe2–Fe2 pairs at 2.62 Å and half of the Fe1–Fe2 pairs at 2.64 Å", "energy_meV_per_magnetic_atom": 82}, {"order": "spins opposed in 1/4 of the Fe2–Fe2 pairs at 2.62 Å and 1/4 of the Fe1–Fe2 pairs at 2.64 Å", "energy_meV_per_magnetic_atom": 102}, {"order": "spins opposed in all of the Fe2–Fe2 pairs at 2.62 Å and half of the Fe1–Fe2 pairs at 2.64 Å", "energy_meV_per_magnetic_atom": 202}]}, "structure": {"cell": {"a": 5.24, "c": 7.494}, "sites": [["Fe", "2a", 0, 0, 0], ["Fe", "8f", 0.25, 0.25, 0.25], ["Ga", "2b", 0, 0, 0.5], ["Ge", "4c", 0, 0.5, 0]], "relaxed_in": "r²SCAN", "starting_structure": "a calculated one from the Alexandria database"}, "ground_state": {"method": "r²SCAN", "program": "dft", "energy_above_hull_meV_per_atom": 104}, "notes_on_the_results": {"notes": ["By their coarse meshes of k-points, the list's energies can be several meV off.", "The polarisation is averaged over about 0.1 eV, and is negative since it favours the minority spin.", "The crystal's relaxation moved far from the starting structure.", "This is the lowest state found from 16 collinear starts. The list's distances and energies, per Fe, are from rougher runs with fewer k-points, on the structure relaxed from parallel spins. With the two compared states relaxed and with the full k-points, the best other state lies 64 meV per Fe higher. The list leaves out further states, from +108 up."]}}